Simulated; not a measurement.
{"formula": "Ti2CrAu", "space_group": "P4/mmm", "property": "magnetic ground state among collinear orders", "method": {"name": "r²SCAN", "program": "dft", "known_error": "On metals of V to Ni other than oxides and halides in our tests, it told rightly whether a magnet has a net moment or is an antiferromagnet in 82 of 96, made strong magnets' net moments 14% too large on average, and gave moments to 13 of 22 that have no magnetic order. Its competing phases and elements may have used any of our builds. Put on one zero, their energies agreed within 0.13 meV per atom in nine of ten, but about one magnetic run in fifty ended in another state."}, "notes": ["The moments are spins alone, and a site's is that within a sphere whose radius is about 0.4 of its atom's shortest bond.", "The values with spin–orbit coupling rest on a further run, with no atom moved and the spins started along c. All the others leave it out.", "Moments that are too large can reverse the polarisation's sign, as they do in iron.", "r²SCAN puts the magnetic metals Cr, Fe and Co too low in energy beside many of their compounds, so one that has been made can seem unstable, most of all where that element is among its competing phases.", "In our tests r²SCAN made most magnetic metals' net moments too large, a few by over half. A weak moment can be several times too large, and even a large one may not be real."], "caution": "Some of these results are doubtful; see the notes after them.", "structure": {"cell": {"a": 3.128, "c": 6.293}, "sites": [["Ti", "2g", 0, 0, 0.2238], ["Cr", "1c", 0.5, 0.5, 0], ["Au", "1d", 0.5, 0.5, 0.5]], "relaxed_in": "r²SCAN", "starting_structure": "a calculated one from the Alexandria database"}, "values": {"magnetic_order": "ferrimagnetic", "kind_of_order_is_decided_in_this_method": true, "net_moment_μB_per_formula_unit": 0.1, "magnetisation_T": 0.019, "site_moments_μB": {"Ti": -0.45, "Cr": 1.22}, "spin_polarisation_at_fermi_level_percent": -40, "with_spin_orbit": {"sizes_of_spin_moments_μB": {"Ti": 0.44, "Cr": 1.2}, "net_spin_moment_μB_per_formula_unit": 0.1}, "without_it_on_the_same_k_points": {"sizes_of_spin_moments_μB": {"Ti": 0.44, "Cr": 1.21}, "net_spin_moment_μB_per_formula_unit": 0.1}, "list_of_orders": [{"order": "the ground state's order (spins opposed in all of the Cr–Ti pairs at 2.62 Å and none of the Ti–Ti pairs at 3.47 Å)", "energy_meV_per_magnetic_atom": 0}, {"order": "spins opposed in all of the Cr–Ti pairs at 2.62 Å and all of the Ti–Ti pairs at 3.47 Å", "energy_meV_per_magnetic_atom": 6.9}, {"order": "no moments", "energy_meV_per_magnetic_atom": 47}]}, "ground_state": {"method": "r²SCAN", "program": "dft", "energy_above_hull_meV_per_atom": 91}, "notes_on_the_results": {"notes": ["By their coarse meshes of k-points, the list's energies can be several meV off.", "The polarisation is averaged over about 0.1 eV, and is negative since it favours the minority spin.", "The sites' moments are largely cancelled by an opposed spin that is spread over the other atoms and between them.", "This is the lowest state found from 19 collinear starts. The list's distances and energies, per Cr, are from rougher runs with fewer k-points, on the structure relaxed from parallel spins. Some spins of a parallel start turned over by themselves, so there is no relaxed parallel state to compare with."]}}